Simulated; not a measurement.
{"formula": "Sr2La3PaN6", "space_group": "C2/m", "property": "relaxed structure and formation energy", "method": {"name": "r²SCAN", "program": "dft", "known_error": "On compounds of Pa to Cm in our tests, with or without rVV10, it missed over 50 measured formation enthalpies by 0.07 to 0.08 eV per atom and 147 volumes by 2.2% on average. Its competing phases and elements may have used any of our builds. Put on one zero, their energies agreed within 0.13 meV per atom in nine of ten, but about one magnetic run in fifty ended in another state."}, "notes": ["A learned potential took the relaxation's first steps, and DFT finished it. No distortion of lower symmetry was looked for, except any that an order of spins or orbitals brings, so the crystal may be unstable against one.", "The values with spin–orbit coupling rest on a further run, with no atom moved. All the others leave it out. With Pa to Cm we haven't tested the coupling's effect on the formation energy against measurement, and it can differ much between functionals and between programs.", "The hull is built from a list of measured and predicted phases of these elements, in the same method. Most of those were relaxed by a learned potential and then loosely by DFT, which in a few left the potential's cell as it was.", "In our tests the cohesive energies of Th to Cm missed by up to 1 eV per atom.", "A label such as La1 counts that element's sites, in the structure's order.", "Our list of phases has no other structure of this formula, so none was compared.", "Few compounds of Pa have been made, so a missing competing phase is likelier than usual.", "Protactinium has no stable isotope, so this crystal is radioactive.", "With spin–orbit coupling a gap in r²SCAN is usually too narrow, so it needn't be nearer the real one than the gap without."], "structure": {"cell": {"a": 6.443, "b": 11.178, "c": 6.384, "beta": 109.58}, "sites": [["Sr", "4g", 0, 0.167, 0], ["La", "2c", 0, 0, 0.5], ["La", "4h", 0, 0.3379, 0.5], ["Pa", "2b", 0, 0.5, 0], ["N", "4i", 0.2902, 0, 0.2494], ["N", "8j", 0.2229, 0.3573, 0.2424]], "relaxed_in": "r²SCAN", "before_relaxation": {"source": "a calculated one from the Alexandria database", "space_group": "C2/m", "cell": {"a": 6.455, "b": 11.22, "c": 6.402, "beta": 109.51}, "sites": [["Sr", "4g", 0, 0.1674, 0], ["La", "2c", 0, 0, 0.5], ["La", "4h", 0, 0.3387, 0.5], ["Pa", "2b", 0, 0.5, 0], ["N", "4i", 0.2911, 0, 0.251], ["N", "8j", 0.2224, 0.3581, 0.2431]]}}, "values": {"formation_energy_eV_per_atom": -1.5, "energy_above_hull_meV_per_atom": 13, "cohesive_energy_eV_per_atom": 5.71, "band_gap_eV": 0.99, "gap_is_direct": true, "least_direct_gap_eV": 0.99, "density_g_per_cm3": 6.95, "volume_Å3_per_atom": 18.05, "magnetic_order": "none", "formation_energy_with_spin_orbit_eV_per_atom": -1.509, "band_gap_with_spin_orbit_eV": 0.82, "least_direct_gap_with_spin_orbit_eV": 0.82, "dimensions_of_bonding": 3, "is_polar": false, "nearest_neighbours_Å": {"Pa–N": 2.35, "La–N": 2.49, "Sr–N": 2.74}, "neighbours": {"Sr": "6 N at 2.74 Å [SrN₆ octahedron, angles 78 to 95°]", "La1": "6 N (4 at 2.54 and 2 at 2.84 Å), 6 La (4 at 3.70 and 2 at 3.78 Å), 2 Pa at 3.70 Å and 4 Sr at 3.70 Å [LaN₆ octahedron, uneven bonds, angles 78 to 102°]", "La2": "6 N (2 at 2.49, 2 at 2.53 and 2 at 2.95 Å), 6 La at 3.62 to 3.78 Å, 2 Pa at 3.67 Å and 4 Sr (2 at 3.70 and 2 at 3.72 Å) [LaN₆ octahedron, uneven bonds, angles 80 to 95°]", "Pa": "6 N (4 at 2.35 and 2 at 2.41 Å) and 6 La (4 at 3.67 and 2 at 3.70 Å) [PaN₆ octahedron, angles 85 to 95°]", "N1": "1 Pa at 2.41 Å, 3 La (2 at 2.49 and 1 at 2.84 Å) and 2 Sr at 2.74 Å", "N2": "1 Pa at 2.35 Å, 3 La (1 at 2.53, 1 at 2.54 and 1 at 2.95 Å) and 2 Sr at 2.74 Å"}, "shortest_distances_of_other_pairs_Å": {"Sr–Sr": 3.72, "Sr–Pa": 3.72}, "lowest_mixture_of_other_formulas": [{"formula": "LaN", "space_group": "I4mm", "share_of_atoms": 0.5, "formation_energy_eV_per_atom": -1.531, "structure_is_from": "our own calculations"}, {"formula": "Sr2PaN3", "space_group": "Fddd", "share_of_atoms": 0.5, "formation_energy_eV_per_atom": -1.497, "structure_is_from": "Alexandria"}], "energy_above_that_mixture_meV_per_atom": 13}, "notes_on_the_results": {"notes": ["Through its 6 N, Sr shares edges with 3 Sr, 6 La and 3 Pa, and corners with 6 La. Through its 6 N, each La shares edges with 4 Sr, 6 La and 2 Pa, and corners with 4 Sr and 2 Pa. Through its 6 N, Pa shares edges with 6 Sr and 6 La, and corners with 6 La.", "The formation energy is relative to fcc Sr (ferromagnetic in r²SCAN, unlike the real metal; the moments lower that metal by about 8 meV per Sr atom), double hcp La, tetragonal Pa and N₂ molecules.", "The LaN in the mixture lies 12 meV per atom below a measured form, which is in space group Fm-3m (COD 1537959).", "No moments survive from a start with parallel spins.", "The band gap is direct, at the zone-boundary point k = (0.5, 0.5, −0.5). Here k is in the reciprocal axes of the conventional cell.", "At its size, the gap in r²SCAN is typically 20 to 40% too narrow, by our tests, and can be under half the real one."]}, "run_times": {"relaxation_and_ground_state": ["The learned potential PET-MAD, first guess at the structure, which DFT may not use (12 atoms): 18 s on 4 vCPUs (AMD EPYC).", "r²SCAN single point, 3 runs (12 atoms): from 9 s (3×3×3 k-mesh) to 35 s (192 k-points) on 4 vCPUs (Intel Xeon), summing to 63 s.", "r²SCAN relaxation (12 atoms, 100 k-points, 6 steps): 10 s on 16 vCPUs (AMD EPYC).", "r²SCAN single point with band energies (12 atoms, 36 k-points, bands at 119 k-points): 6 s on 16 vCPUs (AMD EPYC).", "r²SCAN single point with band energies, 2 runs (12 atoms, 36 k-points): 15 s (bands at 17 k-points) and 21 s (bands at 42 k-points) on 4 vCPUs (Intel Xeon).", "r²SCAN+SOC single point with band energies, 2 runs (12 atoms, 3×3×3 k-mesh): 8 s (with a search for the band edges over many further k-points) and 15 s (bands at 10 k-points) on 16 vCPUs (Intel Xeon).", "Together these used 18 vCPU-minutes."]}}